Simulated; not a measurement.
{"formula": "Sc2Mg3Ag", "space_group": "Pmm2", "property": "magnetic moments under pressure", "method": {"name": "r²SCAN, from cells of slightly less and more volume with the shape and atoms relaxed, at 0 K", "program": "dft", "known_error": "In our tests of r²SCAN on three strongly magnetic metals, the net moment's fall with pressure was within 12% of the measured one in two of them, but three times too small in YFe₂, and in 29 crystals whose d ln m/d ln V was 1 or more, another meta-GGA found no magnetic order in half, and typically differed by a factor of two in the rest."}, "caution": "Some of these results are doubtful; see the notes after them.", "structure": {"cell": {"a": 3.169, "b": 4.898, "c": 8.5}, "sites": [["Sc", "1a", 0, 0, 0], ["Sc", "1b", 0, 0.5, 0.4671], ["Mg", "1c", 0.5, 0, 0.3157], ["Mg", "1c", 0.5, 0, 0.6531], ["Mg", "1d", 0.5, 0.5, 0.825], ["Ag", "1d", 0.5, 0.5, 0.1523]], "relaxed_in": "r²SCAN", "starting_structure": "a calculated one from the Alexandria database"}, "values": {"log_moment_slope_with_log_volume": null, "hydrostatic_bulk_modulus_GPa": 52.5}, "ground_state": {"method": "r²SCAN", "program": "dft", "energy_above_hull_meV_per_atom": 71, "magnetic_order": "ferromagnetic", "kind_of_order_is_decided_in_this_method": false}, "notes_on_the_results": {"notes": ["With 2% less and more volume (steps of 0.02 in ln V), and the shape and atoms relaxed, in the same magnetic order, the pressure changes by +1.09 and −1.01 GPa, which is a bulk modulus of 52.5 GPa. Each 1% of volume changes a by 0.44%, b by 0.28% and c by 0.29%.", "The integral of the spin density's size, which is 0.14 μB per atom, changes by −0.96% when squeezed and by +0.26% when stretched. Those make no single slope, as where the spin state changes. The squeezed side alone gives a d ln m/d ln V of 0.48 and the stretched side 0.13, and neither counts as a result.", "Its elastic constants didn't settle whether the structure is mechanically stable, and these results are for it with its symmetry kept.", "The remaining notes are on the crystal's structure and ground state.", "The magnetic order is undecided, since the lowest states are too close to rank with confidence. DFT often gives a metal weak moments that the real one lacks, so this one's may not be real."]}, "run_times": {"this_property": ["r²SCAN relaxation in a fixed cell, 6 runs (6 atoms, 616 k-points, spin-polarised): from 16 s (1 step) to 84 s (3 steps) on 16 vCPUs, summing to 4.8 min."]}}